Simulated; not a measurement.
{"formula": "BaOsH9", "space_group": "P6_3/mmc", "property": "band gap", "method": {"name": "HSE06, without phonons or spin–orbit coupling, but for the values that name the coupling", "program": "dft", "known_error": "In our tests HSE06 closed several narrow gaps, of up to 0.3 eV, and an optical one of 0.75 eV. A zero can also be false where the real crystal has a lower symmetry."}, "structure": {"cell": {"a": 5.19, "c": 9.46}, "sites": [["Ba", "2a", 0, 0, 0], ["Os", "2c", "1/3", "2/3", 0.25], ["H", "6h", 0.1453, 0.2906, 0.25], ["H", "12k", 0.466, 0.932, 0.1268]], "relaxed_in": "r²SCAN", "starting_structure": "a guess, made by putting other elements into another crystal's structure, and relaxing or resizing it with learned potentials"}, "values": {"band_gap_eV": 0.0, "band_gap_with_spin_orbit_eV": 0.0}, "ground_state": {"method": "r²SCAN", "program": "dft", "energy_above_hull_meV_per_atom": 143, "band_gap_eV": 0.0, "band_gap_with_spin_orbit_eV": 0.0, "magnetic_order": "none"}, "notes_on_the_results": {"notes": ["When HSE06 is made self-consistent with spin–orbit coupling, there is still no gap.", "The remaining notes are on the crystal's structure and ground state.", "The ground state's Fermi level lies about 0.9 eV above a gap of about 3.9 eV, with 2 electrons between them for every 22 atoms."]}, "run_times": {"this_property": ["HSE06 single point with band energies (22 atoms, 81 k-points, bands at 3 k-points): 23 s on 16 vCPUs (Intel Xeon).", "HSE06 single point (22 atoms, 81 k-points): 16 s on 16 vCPUs (Intel Xeon).", "r²SCAN+SOC single point with band energies (22 atoms, 196 k-points, with a search for the band edges over many further k-points): 16 s on 16 vCPUs (Intel Xeon).", "HSE06+SOC single point with band energies (22 atoms, 81 k-points, bands at 2 k-points): 3.0 min on 16 vCPUs (Intel Xeon).", "Together these used 63 vCPU-minutes."]}}